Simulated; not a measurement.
{"formula": "BaSn(PO4)2", "space_group": "P-3", "property": "large polarons", "method": {"name": "r²SCAN, by Fröhlich's model and Feynman's solution of it, from the band masses, the Born charges and the vibrations at Γ", "program": "dft", "known_error": "In our tests on six simple semiconductors and halides, the electrons' coupling lay within 20% of the value that follows from measurements in five (listed by Devreese, arXiv:cond-mat/0004497) and was half of it in CuCl (whose measured phonon we took from memory), and holes, edges of d or f bands and compounds of Pb, Bi or Po weren't tested."}, "notes": ["Spin–orbit coupling is left out. Where an edge is made of the levels of Sn, other than s levels, it can change that carrier's mass severalfold, and the other values change with the mass.", "Masses are in electron masses, at the polar phonons' energy from each band edge, and α is the Fröhlich coupling. The model leaves out short-range forces, which can trap a carrier whatever its α.", "The remaining notes are on the crystal's structure and ground state.", "The gap in r²SCAN is typically 20 to 30% too narrow, by our tests."], "caution": "Some of these results are doubtful; see the notes after them.", "structure": {"cell": {"a": 4.916, "c": 7.842}, "sites": [["Ba", "1a", 0, 0, 0], ["Sn", "1b", 0, 0, 0.5], ["P", "2d", "1/3", "2/3", 0.2745], ["O", "2d", "1/3", "2/3", 0.0816], ["O", "6g", 0.0606, 0.3497, 0.3386]], "relaxed_in": "r²SCAN", "starting_structure": "a calculated one from the Alexandria database"}, "values": {"electron_frohlich_coupling": 3.77, "electron_polaron_binding_meV": 179, "electron_polaron_mass_m_e": 1.5, "hole_frohlich_coupling": 6.82, "hole_polaron_binding_meV": null, "hole_polaron_mass_m_e": null, "mean_longitudinal_polar_phonon_meV": 45}, "ground_state": {"method": "r²SCAN", "program": "dft", "energy_above_hull_meV_per_atom": 0, "magnetic_order": "none"}, "notes_on_the_results": {"notes": ["ε∞ is 2.86 and ε₀ is 9.83, and 1/ε∞ − 1/ε₀, as a mean over directions, is 0.248. The longitudinal polar modes that screen most lie between 14 and 143 meV. One mean stands for them only roughly.", "Electrons, at Γ: the conductivity mass is 0.64, and α uses ⟨√m⟩² = 0.64. Summed over the polar modes, α is 3.77, and with a mean phonon of 45 meV the length √(ħ/2mω) is 11.5 Å. The polaron is bound by 179 meV, and its mass is 1.5.", "Holes, at A: the conductivity mass is 2.2, and α uses ⟨√m⟩² = 2.1, over 2 bands. Summed over the polar modes, α is 6.82, and with a mean phonon of 45 meV the length √(ħ/2mω) is 6.4 Å. The polaron is bound by 354 meV, and its mass is 41. The bands' mixing, which is left out, would make the polaron heavier. By direction and band, the masses run from about 1.1 to 5.2 or more, so one mass stands for them only roughly. The polaron's binding and mass count as no value, since so strongly coupled a carrier may well trap itself and hop, which a large polaron's model doesn't describe."]}, "run_times": {"this_property": ["r²SCAN DFPT Γ-point phonons, permittivity and Born charges with their ground state (12 atoms, 75 k-points, further k-points of its own for the field's response): 32 s on 16 vCPUs (Intel Xeon).", "r²SCAN single point with band energies, 2 runs (12 atoms, 75 k-points, bands at 77 k-points): 21 to 24 s each on 4 vCPUs (Intel Xeon).", "Together these used 12 vCPU-minutes."]}}